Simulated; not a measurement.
{"formula": "Ca2HfO4", "space_group": "Pbam", "property": "point defect", "of": {"defect": "Nb on Hf's site"}, "method": {"name": "DD-RSH-CAM supercell at one k-point, with the atoms held where r²SCAN left them after a search in PBEsol, and corrected for its size", "program": "VASP 6.6.1, with our DFT code for the band gap and the permittivities, and pydefect 0.10.1 for the correction", "known_error": "Seventeen donors' levels were 0.19 eV from measured ones on average, but the six deeper than 0.1 eV were 0.4 off and the worst 1.7."}, "notes": ["Charges from +1 to −1 were calculated, in a supercell of 84 atoms whose images lie 11.3 Å apart. There, at one mean-value k-point, away from Γ, VASP relaxed twelve defect structures with PBEsol, and then, with r²SCAN, the best at each charge that the defect held. A relaxation stops, often at its first step in the second functional, once it is predicted to gain under 4 meV more in the first or 8 meV in the second, and that gain is counted. One that runs out of steps may have up to 50 meV left. The size correction (after Kumagai and Oba) uses a static permittivity of 12 to 23 by axis.", "Where Nb has a partly filled d or f shell, its levels are less sure, since its structures and spins come from semilocal functionals, and a hybrid too can misplace such a shell.", "Each charge's spin was chosen at a k-point that splits degenerate levels, and in PBEsol unless another came close there, so a higher one may be the true one. Only the nearest neighbours are listed, so longer bonds may be left out.", "The remaining notes are on the crystal's structure and ground state.", "The gap in r²SCAN is typically 20 to 30% too narrow, by our tests."], "caution": "The crystal's structure or ground state is in some doubt; see the notes after the results.", "structure": {"cell": {"a": 5.709, "b": 9.847, "c": 3.263}, "sites": [["Ca", "4g", 0.0668, 0.3195, 0], ["Hf", "2b", 0, 0, 0.5], ["O", "4g", 0.2278, 0.0444, 0], ["O", "4h", 0.1378, 0.8065, 0.5]], "relaxed_in": "r²SCAN", "starting_structure": "a calculated one from the Materials Project"}, "values": {"host_band_gap_eV": 6.99, "stable_charges": [1, 0, -1], "transition_levels": [{"charges": "+1/0", "above_valence_band_eV": 4.44, "below_conduction_band_eV": 2.55}, {"charges": "0/-1", "above_valence_band_eV": 5.69, "below_conduction_band_eV": 1.31}]}, "ground_state": {"method": "r²SCAN", "program": "our DFT code", "energy_above_hull_meV_per_atom": 3, "magnetic_order": "none"}, "notes_on_the_results": {"notes": ["VASP then ran DD-RSH-CAM on three of the defect's structures and on the perfect cell, with the atoms held. Those are the states that were stable in r²SCAN or might become so, with any other spin that lay lowest in PBEsol but that neither of the two could hold, and the hybrid hasn't tested any other charge. The valence-band top is the perfect cell's highest level, moved by r²SCAN's step from its k-point to the true top, and the gap of 7.0 eV is DD-RSH-CAM's by our DFT code. These values leave out spin–orbit coupling, which hardly changes the ground state's gap. DD-RSH-CAM's share of exact exchange falls from 100% at short range to 27% at long range, which is the inverse of the crystal's electronic permittivity, and is half way between at 0.3 Å. Where a band edge is made of d levels whose shell isn't full, DD-RSH-CAM's gap can be far too wide: by 1 to 3 eV in the monoxides from MnO to NiO (Liu et al., 2020, J. Phys.: Condens. Matter 32, 015502). In our tests it is 0.7 eV too wide in TiO₂, whose shell is empty, and in LiCoO₂, whose cobalt has no moment, it is 6.5 eV where HSE06 gives 4.2.", "As the Fermi level rises through the gap, the defect's charge goes from +1 to 0, then −1. (+1/0) lies 4.44 eV above the valence-band top and 2.55 eV below the conduction-band bottom. (0/−1) lies 5.69 eV above the valence-band top and 1.31 eV below the conduction-band bottom.", "Counting from the valence-band top, the study from r²SCAN's energies, in HSE06's gap of 5.5 eV, has (+1/0) at 3.77 eV; (0/−1) at 4.81 eV. That puts (+1/0) 1.70 eV and (0/−1) 0.65 eV below HSE06's conduction-band bottom.", "At a charge of +1, it has 6 O at 1.99 to 2.06 Å, where Hf had 6 O at 2.06 to 2.13 Å. At a charge of 0, with one unpaired electron and 87% of the atoms' spin on one Nb, it has 6 O at 2.00 to 2.18 Å, where Hf had 6 O at 2.06 to 2.13 Å. At a charge of −1, with two unpaired electrons and 93% of the atoms' spin on one Nb, it has 6 O at 2.12 to 2.26 Å, where Hf had 6 O at 2.06 to 2.13 Å.", "The remaining notes are on the crystal's structure and ground state.", "Learned potentials relaxed some other structures of this formula and put them higher, and DFT didn't calculate them, so one may still be lower."]}, "run_times": {"this_property": ["Our DFT code, r²SCAN DFPT permittivity and Born charges with their ground state (14 atoms, 60 k-points, further k-points of its own for the field's response): 16 s on 16 vCPUs (AMD EPYC).", "Our DFT code, RPA@r²SCAN dielectric matrix at one q-point with its ground state (14 atoms, 4 k-points, 765 empty bands, 150 eV screening cutoff): 14 s on 16 vCPUs (Intel Xeon).", "Our DFT code, DD-RSH-CAM single point (14 atoms, 30 k-points): 35 s on 16 vCPUs (AMD EPYC).", "Our DFT code, DD-RSH-CAM's screened stand-in single point with band energies (14 atoms, 30 k-points, bands at 2 k-points): 51 s on 16 vCPUs (AMD EPYC).", "Our DFT code, r²SCAN single point (14 atoms, 60 k-points): 6 s on 4 vCPUs (AMD EPYC).", "Our DFT code, HSE06 single point with band energies (14 atoms, 30 k-points, bands at 2 k-points): 39 s on 16 vCPUs (AMD EPYC).", "Our DFT code, r²SCAN single point with band energies (14 atoms, 135 k-points, bands at 4 k-points): 11 s on 4 vCPUs (AMD EPYC).", "Our DFT code, r²SCAN DFPT Γ-point phonons, permittivity and Born charges with their ground state (14 atoms, 60 k-points, further k-points of its own for the field's response): 1.9 min on 4 vCPUs (Intel Xeon 6975P-C).", "pydefect, finite-size charge corrections, 14 runs: 2 to 4 s each on 4 vCPUs, summing to 38 s.", "Its runs, timed or not, include those on the perfect crystal, and the semilocal search for the defect's structures."]}}